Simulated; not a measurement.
{"formula": "InAlF6", "space_group": "C2/m", "property": "refractive index and optical absorption", "method": {"name": "r²SCAN+rVV10 by independent particles, moved to HSE06's gap, without excitons, local fields, phonons or spin–orbit coupling", "program": "dft", "known_error": "In our tests on 54 crystals with direct gaps over 1.2 eV, it missed the refractive index measured below the gap by 3% on average, while Abbe numbers were about a quarter too high, and absorption near the edge was often only half the measured."}, "notes": ["Local fields would lower the index and the absorption most for light polarised perpendicular to its layers. In our tests on four layered semiconductors, that index less the one within the layers was 0.2 to 0.6 too high, so a large birefringence may be half the real one, and a small one many times too small or of the wrong sign.", "The onsets rest on HSE06's gap, which is too narrow in such halides, and leave out excitons, which lower a real edge and so take back part of that error. In our tests on five, that gap lay from 1.5 eV under the measured edge of absorption to 0.3 above it.", "The remaining notes are on the crystal's structure and ground state.", "The gap of a halide in r²SCAN+rVV10 is typically 25 to 35% too narrow, by our tests."], "caution": "The crystal's structure or ground state is in some doubt; see the notes after the results.", "structure": {"cell": {"a": 4.964, "b": 8.056, "c": 4.855, "beta": 103.02}, "sites": [["In", "2a", 0, 0, 0], ["Al", "2d", 0, 0.5, 0.5], ["F", "4i", 0.2487, 0, 0.7135], ["F", "8j", 0.2063, 0.3485, 0.7353]], "relaxed_in": "r²SCAN+rVV10", "starting_structure": "a calculated one from the Alexandria database"}, "values": {"refractive_index_at_long_wavelengths": 1.45, "electronic_permittivity": 2.11, "refractive_index_at_589_nm": 1.46, "refractive_index_at_589_nm_by_polarisation": {"along b": 1.44, "at 33° from c": 1.46, "at 46° from a": 1.49}, "birefringence_at_long_wavelengths": 0.051, "birefringence_at_589_nm": 0.052, "abbe_number": 97, "onset_of_direct_absorption_at_1_per_μm_eV": 7.46, "onset_above_band_gap_eV": 0.14, "onset_of_direct_absorption_at_10_per_μm_eV": 8.06, "direct_absorption_at_589_nm_per_μm": 0, "efficiency_of_an_ideal_solar_cell_0.5_μm_thick_by_direct_absorption_percent": 0.0}, "ground_state": {"method": "r²SCAN+rVV10", "program": "dft", "energy_above_hull_meV_per_atom": 80, "magnetic_order": "none"}, "notes_on_the_results": {"notes": ["Every transition is moved up by 1.49 eV, which makes the least direct gap 7.41 eV, as in HSE06. The band gap in HSE06 is 7.32 eV, and without phonons nothing is absorbed between the two.", "The transition across r²SCAN+rVV10's least direct gap, at Γ, is allowed: its Kane energy 2|p|²/m is 1.73 eV, as a mean over polarisations. That is summed over the 2 transitions within about 0.03 eV of the lowest.", "Some polarisation reaches 1 per μm at 7.42 eV, and at 7.83 eV all of them do, a spread of 0.41 eV. The first polarisation lies along b and the last at 39° from a, 90° apart.", "Up to 14 eV, the mean ε₂, smoothed by 0.1 eV, has peaks of 0.90 at 9.2 eV, 1.1 at 11.0 eV and 1.4 at 13.7 eV.", "The remaining notes are on the crystal's structure and ground state.", "Another structure of this formula, one from Alexandria in space group R-3, lies 77 meV per atom below the crystal."]}, "run_times": {"this_property": ["HSE06 single point with band energies (8 atoms, 63 k-points, bands at 7 k-points): 11 s on 16 vCPUs (AMD EPYC).", "r²SCAN+rVV10 single point with independent-particle optics (8 atoms, 192 k-points, 48-point k-mesh for the optics, 53 bands, k·p interpolation between the k-points): 28 s on 4 vCPUs (AMD EPYC).", "r²SCAN+rVV10 single point with independent-particle optics (8 atoms, 192 k-points, 1 k-point for the optics, 16 empty bands): 11 s on 4 vCPUs (AMD EPYC).", "Together these used 5.5 vCPU-minutes."]}}